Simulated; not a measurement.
{"formula": "Sr2Ni4GeP3", "space_group": "P4mm", "property": "plasma frequency and Fermi velocity", "method": {"name": "r²SCAN", "program": "The DFT code and BoltzTraP2 26.3.1", "known_error": "In our tests on 28 metals, its plasma frequencies missed the measured ones by 13% in the median and were mostly too high, most of all in the magnets Fe and FeSn, at 1.7 and 2.6 times the measured."}, "notes": ["BoltzTraP2 interpolated the bands from 315 irreducible k-points. The sums over the Fermi surface are at 300 K, without spin–orbit coupling. The plasma frequency is Drude's, unscreened. All electrons are taken to have one mean free path λ, which isn't calculated. Correlations that make electrons heavier are left out."], "structure": {"cell": {"a": 3.961, "c": 10.782}, "sites": [["Sr", "1a", 0, 0, 0], ["Sr", "1b", 0.5, 0.5, 0.4889], ["Ni", "2c", 0.5, 0, 0.2509], ["Ni", "2c", 0.5, 0, 0.7492], ["Ge", "1a", 0, 0, 0.6352], ["P", "1a", 0, 0, 0.3512], ["P", "1b", 0.5, 0.5, 0.1521], ["P", "1b", 0.5, 0.5, 0.8417]], "relaxed_in": "r²SCAN", "starting_structure": "a calculated one, made by putting other elements into a structure from the Materials Project or the Crystallography Open Database and relaxing it with the learned potential PET-OMat"}, "values": {"plasma_frequency_eV": 4.51, "rms_fermi_velocity_1e5_m_per_s": 4.75, "resistivity_times_mean_free_path_1e-16_ohm_m2": 11.8, "lowest_plasma_frequency_eV": 3.24, "highest_plasma_frequency_eV": 5.02, "resistivity_times_mean_free_path_along_best_axis_1e-16_ohm_m2": 9.3, "resistivity_times_mean_free_path_along_worst_axis_1e-16_ohm_m2": 25.9}, "ground_state": {"method": "r²SCAN", "program": "dft", "energy_above_hull_meV_per_atom": 32, "magnetic_order": "none"}, "notes_on_the_results": {"notes": ["The plasma frequency is 5.02 eV in the ab plane and 3.24 along c, with a root mean square of 4.51. On their own k-mesh, these sums have 0.58 states per eV and atom at the Fermi level.", "The resistivity times λ is 9.30 × 10⁻¹⁶ Ω m² in the ab plane and 25.9 along c, with a harmonic mean of 11.8."]}, "run_times": {"this_property": ["r²SCAN single point with band energies (10 atoms, 256 k-points, bands at 56 k-points): 24 s on 4 vCPUs (AMD EPYC).", "r²SCAN single point with band energies, 4 runs (10 atoms, 256 k-points): from 11 s (bands at 315 k-points) to 28 s (bands at 320 k-points) on 16 vCPUs (AMD EPYC), summing to 73 s.", "BoltzTraP2, band interpolation and Boltzmann transport, 3 runs (10 atoms, 9 bands): from 5 s (56 irreducible k-points) to 8 s (315 irreducible k-points) on 4 vCPUs (AMD EPYC), summing to 21 s.", "Together these used 22 vCPU-minutes."]}}